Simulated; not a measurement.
{"formula": "LaVO4", "space_group": "I4_1/amd", "property": "point defect", "of": {"defect": "interstitial La"}, "method": {"name": "HSE06 supercell at one k-point, with the atoms held where r²SCAN left them after a search in PBEsol, and corrected for its size", "program": "VASP 6.6.1, with our DFT code for the band gap and the permittivities, and pydefect 0.10.1 for the correction", "known_error": "This sort of defect wasn't checked systematically, but donors' levels deeper than 0.1 eV were 0.3 eV from measured ones on average, and anion vacancies' 0.5 eV."}, "notes": ["Charges from +3 to +1 were calculated, in a supercell of 48 atoms whose images lie 9.9 Å apart. There, at one mean-value k-point, away from Γ, VASP relaxed six defect structures with PBEsol, and then, with r²SCAN, the best at each charge that the defect held. A relaxation stops, often at its first step in the second functional, once it is predicted to gain under 4 meV more in the first or 8 meV in the second, and that gain is counted. One that runs out of steps may have up to 50 meV left. The size correction (after Kumagai and Oba) uses a static permittivity of 10.5 to 14.9 by axis.", "Where La has a partly filled d or f shell, its levels are less sure, since its structures and spins are r²SCAN's, and a hybrid too can misplace such a shell.", "Each charge's spin was chosen in PBEsol, at a k-point that splits degenerate levels, so a higher one may be the true one. Only its likeliest places were calculated, so a lower one may have been missed. Only the nearest neighbours are listed, so longer bonds may be left out.", "In such a compound of V, HSE06's gap may be too wide as well as too narrow, and the levels' depths err with it.", "The remaining notes are on the crystal's structure and ground state.", "In our tests on thirteen oxides of pentavalent V, the gap in r²SCAN was from 13% narrower than the measured one to 30% wider, and more often wider."], "caution": "Some of these results are doubtful; see the notes after them.", "values": {"host_band_gap_eV": 4.58, "stable_charges": null, "transition_levels": [{"charges": "+3/+2", "above_valence_band_eV": 2.72, "below_conduction_band_eV": 1.87}, {"charges": "+2/+1", "above_valence_band_eV": null, "below_conduction_band_eV": null}, {"charges": "+1/0", "above_valence_band_eV": null, "below_conduction_band_eV": null}]}, "structure": {"origin_choice": 2, "cell": {"a": 7.468, "c": 6.543}, "sites": [["La", "4a", 0, 0.75, 0.125], ["V", "4b", 0, 0.25, 0.375], ["O", "16h", 0, 0.0731, 0.2088]], "relaxed_in": "r²SCAN", "starting_structure": "a calculated one from the Materials Project"}, "ground_state": {"method": "r²SCAN", "program": "our DFT code", "energy_above_hull_meV_per_atom": 0, "magnetic_order": "none"}, "notes_on_the_results": {"notes": ["VASP then ran HSE06 on three of the defect's structures and on the perfect cell, with the atoms held. Those are the states that were stable in r²SCAN or might become so, and the hybrid hasn't tested any other charge. The valence-band top is the perfect cell's highest level, moved by r²SCAN's step from its k-point to the true top, and the gap of 4.6 eV is HSE06's by our DFT code.", "As the Fermi level rises through the gap, the defect's charge seems to go from +3 to +2, then +1, then 0. (+3/+2) lies 2.72 eV above the valence-band top and 1.87 eV below the conduction-band bottom. (+2/+1) isn't settled: at a charge of +1, a further electron may well be held like the one before it, but this method can't show by how much. (+1/0) isn't settled: at a charge of +1, a further electron may well be held like the one before it, but this method can't show by how much. It isn't known whether the defect can turn negative.", "Counting from the valence-band top, the study from r²SCAN's energies, in the same gap, has (+3/+2) at 3.02 eV; (+2/+1) at 4.07 eV; (+1/0) not settled.", "At a charge of +3, it has 6 O at 2.32 to 2.57 Å. At a charge of +2, with one unpaired electron and 87% of the atoms' spin on one V, it has 6 O at 2.28 to 2.72 Å.", "At a charge of +1, HSE06 leaves a force of 1.2 eV/Å, net of any in the perfect cell, on an atom of a localised state that misses being stable by 0.31 eV, so that state might gain up to some tenths of an eV by relaxing.", "These further numbers aren't settled. By HSE06's own states, at +3, +2 and +1, (+2/+1) lies 0.06 eV inside the conduction band."]}, "run_times": {"this_property": ["Our DFT code, r²SCAN single point (12 atoms, 45 k-points): 4 s on 4 vCPUs (AMD EPYC).", "Our DFT code, HSE06 single point with band energies (12 atoms, 3×3×3 k-mesh, bands at 1 k-point): 13 s on 16 vCPUs (AMD EPYC).", "Our DFT code, r²SCAN single point with band energies (12 atoms, 5×5×5 k-mesh, bands at 4 k-points): 5 s on 4 vCPUs (AMD EPYC).", "Our DFT code, r²SCAN DFPT Γ-point phonons, permittivity and Born charges with their ground state (12 atoms, 45 k-points, 45-point k-mesh for the density and further k-points of its own for the field's response): 10 s on 16 vCPUs (AMD EPYC).", "pydefect, finite-size charge corrections, 12 runs: 2 s each on 4 vCPUs (AMD EPYC), summing to 24 s.", "Its runs, timed or not, include those on the perfect crystal, and the semilocal search for the defect's structures."]}}